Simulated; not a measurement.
{"series": "Guests making the same hops into vacancies of amorphous W₃₆Si₁₄N₅₀, in which only the guest changes", "guest": "Be", "host": "amorphous W₃₆Si₁₄N₅₀", "what": "One Be atom on a site of W, hopping into a vacancy of that site's element beside it. A real glass needn't diffuse by vacancies, which can close up, above all when it's warm.", "method": "Plane-wave PAW DFT in our DFT code, in neutral cells at the host's own lattice, with a Gaussian smearing of 0.1 eV and no vibrational terms. r²SCAN relaxed the atoms to about 0.025 eV/Å, and ran climbing-image elastic bands to 0.06, at the one k-point (¼, ¼, ¼) and without the program's default test that a top has only one unstable direction. Its energies are single points with a search for lower electronic states, on a shifted 2×2×2 mesh, with a smooth cutoff centred on 510 eV, and are extrapolated to no smearing. PBEsol and RPBE have the same structures, scaled to the host's volume in that functional, with no relaxation or search of their own, so a very low barrier can come out negative. They start from r²SCAN's state, or for a foreign guest from V to Ni afresh, with a moment on it.", "search": "The learned potential PET-MAD-S 1.6 tried 24 random vacancies, each with up to three of its nearest like atoms. 24 stayed open at both ends of a hop with a barrier, and each took its easiest such hop. r²SCAN ran 12 of them for the host's own atom, and these are among those that it confirmed. So they aren't a fair sample of all its sites, and probably favour that atom over a guest. A guest starts from that atom's band. The potential also relaxed three bowed paths for it, and r²SCAN ran the lowest that went another way, if that was about as low. Other neighbours' hops, and the vacancy's way back round the guest, weren't tried.", "definitions": "The substitution energy is that of exchanging a host atom for the guest, with both elements as reservoirs. It and the binding count from any lower state to which the host relaxed once its atom was put back (host_settled_by_eV). A vacancy's formation energy is against its own element too. The binding is positive where the guest makes the vacancy cheaper to form. The barrier is the path's top over its start. The activation over the host's own atom is the guest's barrier, less that atom's on the same hop and less the binding. An element's reference is its crystal, relaxed in each functional: hexagonal close-packed Be; body-centred cubic W. A rate is (kT/h) exp(−barrier/kT), with that prefactor assumed, for a guest that is already at the start. It ignores the hop back, and so is no rate of diffusion. Neighbours lie within 0.45 Å of the sum of the two covalent radii. Charges and volumes are Bader's, and are null where the program warned of unstable basins at or beside the guest, and for Be, whose charges proved erratic. Moments are Hirshfeld's, and in a host that is otherwise no magnet a small one on the cell alone may be an artefact. atoms_near lists those within 3.6 Å of the guest, by their x, y and z from it in Å. band is at the one k-point, and gives each image's distance of the guest from its start in Å, and its energy in eV. Of the other bands, an unfinished one was usually stopped as too high, so its top is no saddle, and one to no well ends under 0.05 eV below its top. band's_warnings are the program's own codes. estimated_change_at_a_relaxed_volume_eV comes from the pressures and the bulk modulus, and isn't included in any value.", "lab_check": "This sort of host hasn't been checked. In metallic glasses, changes between guests in the main method's mean activation over the host's own atom missed those in measured activation energies of diffusion by 105% of their size.", "known_errors": "Sites differ, and one guest's barriers in one host scatter by a median 60% of their mean. A missed path leaves a barrier too high. Twice as many bowed paths from another seed moved 48 barriers by a mean of 0.000 eV (0.0% of their mean size). Going from the one k-point to the mesh moved 1309 barriers of voids and vacancies by a mean of 0.05 eV (5% of their mean size), and a 3×3×3 mesh then moved 16 voids' barriers by a mean of 0.02 eV (1% of their mean size). VASP's r²SCAN, on the same structures, differed from 23 barriers by a mean of 0.005 eV (0.5% of their mean size). The test of a top's order left 13 voids' barriers unchanged, 12 of them in metallic glasses. Three more, in trial cells of nitrides, gave no comparison, as the repeat found a lower start. No larger cell was tried.", "the_host": {"cells": "3 periodic cells with no surface, chosen from four or five for a low energy and no strong Bragg peak, though so small a cell can be partly ordered or demixed. Learned potentials quenched them from the melt (NEP89, under 1 GPa, at about 100 K/ps; PET-MAD-S 1.6 at about 200 K/ps), with springs to keep hot anions from pairing. The learned PET-MAD-S 1.6 annealed each briefly and kept whichever of 410 or more local disturbances, swaps of unlike atoms among them, lowered it, and r²SCAN relaxed it to about zero stress. Such a glass can still settle further, and a deposited film can be more porous, less pure or crystalline.", "atoms_in_a_cell": {"N": 56, "Si": 16, "W": 40}, "in_r²SCAN_without_spin": {"density_g_cm3": 10.64, "one_cell's_rough_bulk_modulus_GPa": 210, "states_at_the_Fermi_level_per_eV_and_atom": 0.23}}, "over_the_hops": {"on_W_sites": {"substitution_energy_eV": {"count": 4, "mean": {"r²SCAN": -1.08, "PBEsol": -0.79, "RPBE": -1.04}, "r²SCAN's_range": [-1.64, -0.66], "r²SCAN's_standard_error": 0.2, "methods'_agreement_beyond_0.05_eV": {"on_each_member's_sign": {"agree": 4, "disagree": 0}, "on_each_pair's_order": {"agree": 5, "disagree": 0, "too_close_to_tell": 1}}}, "barrier_eV": {"count": 4, "mean": {"r²SCAN": 0.83, "PBEsol": 0.77, "RPBE": 0.75}, "r²SCAN's_range": [0.14, 1.49], "r²SCAN's_standard_error": 0.29, "methods'_agreement_beyond_0.05_eV": {"on_each_member's_sign": {"agree": 4, "disagree": 0}, "on_each_pair's_order": {"agree": 6, "disagree": 0}}}, "activation_over_the_host's_own_atom_eV": {"count": 3, "mean": {"r²SCAN": -0.88, "PBEsol": -0.84, "RPBE": -0.87}, "r²SCAN's_range": [-1.58, -0.15], "r²SCAN's_standard_error": 0.41, "methods'_agreement_beyond_0.05_eV": {"on_each_member's_sign": {"agree": 3, "disagree": 0}, "on_each_pair's_order": {"agree": 3, "disagree": 0}}}}}, "hops": [{"hop": 1, "cell": 1, "between_sites_of": "W", "doubts": ["At the start, the guest lies over 1 Å from its place in the hop of the host's own atom."], "barrier_eV": {"r²SCAN": 1.05, "PBEsol": 0.91, "RPBE": 0.94}, "end_over_start_eV": {"r²SCAN": -0.71, "RPBE": -0.54}, "substitution_energy_eV": {"r²SCAN": -0.66, "PBEsol": -0.47, "RPBE": -0.66}, "activation_over_the_host's_own_atom_eV": {"r²SCAN": -0.15, "PBEsol": -0.22, "RPBE": -0.17}, "log10_of_the_hop's_rate_per_s": {"100 °C": {"r²SCAN": -1.2, "PBEsol": 0.6, "RPBE": 0.2, "spread": 1.8}, "400 °C": {"r²SCAN": 5.3, "PBEsol": 6.3, "RPBE": 6.1, "spread": 1.0}}, "in_r²SCAN": {"with_no_vacancy": {"distance_from_the_site_Å": 0.5, "neighbours": {"N": {"count": 2, "shortest_Å": 1.77, "mean_Å": 1.78}, "W": {"count": 4, "shortest_Å": 2.54, "mean_Å": 2.72}}, "charge_e": null, "moment_μB": 0.0}, "at_the_start": {"neighbours": {"N": {"count": 2, "shortest_Å": 1.62, "mean_Å": 1.65}, "W": {"count": 2, "shortest_Å": 2.63, "mean_Å": 2.66}}, "charge_e": null, "moment_μB": 0.0, "cell's_moment_μB": 0.4, "atoms_near": "N -1.21 -1.06 -0.23; N 1.59 -0.39 0.35; W 1.88 -0.40 -1.80; W -0.09 -2.00 -1.77; Si -0.22 2.56 0.85; Si 2.26 0.69 1.53; N 1.04 1.89 1.90; W 2.00 -2.48 0.26; W -3.17 -0.42 -0.52; Si -0.01 0.13 -3.34; N -0.87 0.31 3.21; W -1.49 -2.98 0.45; N -3.03 0.09 1.45; Si 1.69 2.15 -2.02"}, "at_the_top": {"neighbours": {"Si": {"count": 2, "shortest_Å": 2.3, "mean_Å": 2.32}, "W": {"count": 2, "shortest_Å": 2.75, "mean_Å": 2.85}}, "charge_e": null, "moment_μB": 0.0, "cell's_moment_μB": 0.3}, "moving_most_across_the_top": "the guest", "at_the_end": {"neighbours": {"N": {"count": 3, "shortest_Å": 1.71, "mean_Å": 1.74}, "W": {"count": 2, "shortest_Å": 2.71, "mean_Å": 2.73}}, "charge_e": null, "moment_μB": 0.0}, "jump_Å": 3.87, "neighbours_left_behind": 4, "other_atoms_that_moved_over_1_Å": [], "band": [[0.0, 0.0], [0.2, 0.45], [1.1, 0.79], [1.8, 1.13], [2.6, 0.48], [3.2, -0.42], [3.7, -0.81], [3.7, -0.71], [3.9, -0.64]], "band's_warnings": ["neb_end_point"], "other_bands'_tops_eV": ["1.18"], "moved_with_spin": false, "rise_in_the_cell's_pressure_from_start_to_top_GPa": 0.5, "estimated_change_at_a_relaxed_volume_eV": {"barrier": -0.02}}}, {"hop": 2, "cell": 1, "between_sites_of": "W", "doubts": ["Some of these results are doubtful; see the notes after them."], "barrier_eV": {"r²SCAN": 0.14, "PBEsol": 0.27, "RPBE": 0.12}, "end_over_start_eV": {"r²SCAN": -0.02, "PBEsol": 0.14, "RPBE": 0.0}, "substitution_energy_eV": {"r²SCAN": -1.01, "PBEsol": -0.58, "RPBE": -0.98}, "activation_over_the_host's_own_atom_eV": {"r²SCAN": -1.58, "PBEsol": -1.5, "RPBE": -1.37}, "log10_of_the_hop's_rate_per_s": {"100 °C": {"r²SCAN": 11.0, "PBEsol": 9.2, "RPBE": 11.2, "spread": 2.0}, "400 °C": {"r²SCAN": 12.1, "PBEsol": 11.1, "RPBE": 12.2, "spread": 1.1}}, "in_r²SCAN": {"with_no_vacancy": {"distance_from_the_site_Å": 0.7, "neighbours": {"N": {"count": 3, "shortest_Å": 1.64, "mean_Å": 1.71}, "W": {"count": 2, "shortest_Å": 2.9, "mean_Å": 2.96}}, "charge_e": null, "moment_μB": 0.0}, "at_the_start": {"neighbours": {"N": {"count": 4, "shortest_Å": 1.76, "mean_Å": 1.83}, "W": {"count": 2, "shortest_Å": 2.9, "mean_Å": 2.91}}, "charge_e": null, "moment_μB": 0.0, "cell's_moment_μB": 0.2, "atoms_near": "N -1.75 0.13 -0.06; N 0.35 1.09 -1.37; N 1.50 0.60 0.85; N 0.19 -1.92 0.09; Si 2.76 0.19 -0.38; N -1.00 -0.10 2.67; N -1.17 -0.98 -2.45; W -0.04 -2.38 -1.66; W -1.34 1.01 -2.40; W 1.07 -0.50 2.86; Si 1.70 2.29 1.30; W 1.76 0.29 -2.71; W -2.81 0.75 1.43; W -2.85 -1.29 -1.33; W 0.24 3.14 -1.50; N 0.58 2.42 2.55"}, "at_the_top": {"neighbours": {"N": {"count": 3, "shortest_Å": 1.61, "mean_Å": 1.68}, "W": {"count": 4, "shortest_Å": 2.65, "mean_Å": 2.87}}, "charge_e": null, "moment_μB": 0.0, "cell's_moment_μB": 0.3, "atoms_near": "N -1.07 0.83 -0.87; N 0.80 -1.36 -0.50; N -0.27 0.53 1.68; W -2.08 1.48 0.71; W 1.83 0.15 2.17; N 2.51 1.35 0.28; W 0.71 -1.70 -2.33; W -2.11 -0.60 -2.09; N -2.11 -2.01 -0.85; W 1.49 -2.47 1.15; N 1.22 1.98 -2.18; N -0.37 -0.30 -3.16; N -0.87 -2.87 1.56; W -0.16 2.44 2.44; W -1.93 -0.03 2.94; W -0.53 1.68 -3.08"}, "moving_most_across_the_top": "Si, 4.4 Å from the guest", "at_the_end": {"neighbours": {"N": {"count": 3, "shortest_Å": 1.61, "mean_Å": 1.67}, "W": {"count": 4, "shortest_Å": 2.63, "mean_Å": 2.85}}, "charge_e": null, "moment_μB": 0.0, "cell's_moment_μB": 0.2}, "jump_Å": 1.32, "neighbours_left_behind": 3, "other_atoms_that_moved_over_1_Å": [], "band": [[0.0, 0.0], [0.3, 0.12], [0.4, 0.11], [0.6, 0.0], [0.8, 0.02], [1.1, 0.03], [1.2, 0.03], [1.3, 0.13], [1.3, 0.17], [1.3, 0.05], [1.3, -0.03]], "moved_with_spin": false, "rise_in_the_cell's_pressure_from_start_to_top_GPa": 0.62, "estimated_change_at_a_relaxed_volume_eV": {"barrier": 0.02}}, "notes_on_the_results": {"doubts": ["The motion across the top is chiefly that of other atoms, so the barrier of the hopping atom's own step may differ.", "At the end, the guest lies over 1 Å from its place in the hop of the host's own atom."]}}, {"hop": 3, "cell": 2, "between_sites_of": "W", "left_the_site": "With no vacancy beside it, the guest slid 1.9 Å off the site.", "doubts": ["At the start, the guest lies over 1 Å from its place in the hop of the host's own atom."], "barrier_eV": {"r²SCAN": 1.49, "PBEsol": 1.33, "RPBE": 1.32}, "end_over_start_eV": {"r²SCAN": 1.1, "PBEsol": 0.95, "RPBE": 1.17}, "substitution_energy_eV": {"r²SCAN": -1.64, "PBEsol": -1.25, "RPBE": -1.59}, "activation_over_the_host's_own_atom_eV": {"r²SCAN": -0.91, "PBEsol": -0.8, "RPBE": -1.08}, "log10_of_the_hop's_rate_per_s": {"100 °C": {"r²SCAN": -7.2, "PBEsol": -5.1, "RPBE": -5.0, "spread": 2.2}, "400 °C": {"r²SCAN": 2.0, "PBEsol": 3.2, "RPBE": 3.2, "spread": 1.2}}, "in_r²SCAN": {"with_no_vacancy": {"distance_from_the_site_Å": 1.9, "neighbours": {"N": {"count": 3, "shortest_Å": 1.61, "mean_Å": 1.75}, "Si": {"count": 1, "shortest_Å": 2.4, "mean_Å": 2.4}, "W": {"count": 3, "shortest_Å": 2.53, "mean_Å": 2.73}}, "charge_e": null, "moment_μB": 0.0}, "at_the_start": {"neighbours": {"N": {"count": 3, "shortest_Å": 1.57, "mean_Å": 1.68}, "Si": {"count": 1, "shortest_Å": 2.4, "mean_Å": 2.4}, "W": {"count": 2, "shortest_Å": 2.84, "mean_Å": 2.88}}, "charge_e": null, "moment_μB": 0.0, "atoms_near": "N -0.01 0.05 -1.56; N 1.29 0.52 0.91; N -1.77 -0.32 0.14; Si -1.69 -0.07 -1.70; Si 0.94 1.14 -2.42; W -2.16 1.53 1.02; W 1.79 -0.84 2.15; W 3.02 0.33 -0.17; Si -2.34 -2.01 0.62; N 1.22 -2.69 1.56; N 0.30 2.69 -2.04; N -1.19 -3.24 0.10; N 2.63 0.87 -2.11"}, "at_the_top": {"neighbours": {"N": {"count": 1, "shortest_Å": 1.61, "mean_Å": 1.61}, "Si": {"count": 1, "shortest_Å": 2.33, "mean_Å": 2.33}, "W": {"count": 4, "shortest_Å": 2.74, "mean_Å": 2.91}}, "charge_e": null, "moment_μB": 0.0, "atoms_near": "N 0.92 -1.23 0.50; Si -1.48 1.78 0.28; N 1.05 1.23 1.70; N -0.54 -1.71 -1.83; W -2.64 -0.55 0.45; N -0.12 0.77 -2.63; W 1.56 2.48 0.30; W 2.57 -0.13 1.43; W -0.07 2.45 -1.76; Si 0.40 -0.85 -2.89; W 2.49 -1.63 -0.73; W 1.23 -2.74 1.61; N -2.62 -2.33 -0.40; N 1.99 2.35 -1.76"}, "moving_most_across_the_top": "the guest", "at_the_end": {"neighbours": {"N": {"count": 3, "shortest_Å": 1.72, "mean_Å": 1.8}, "W": {"count": 2, "shortest_Å": 2.78, "mean_Å": 2.85}}, "charge_e": null, "moment_μB": 0.0}, "jump_Å": 3.0, "neighbours_left_behind": 4, "other_atoms_that_moved_over_1_Å": [], "band": [[0.0, 0.0], [0.6, 0.34], [1.4], [2.1, 1.48], [2.5, 0.97], [2.6, 0.81], [2.7, 1.03], [3.0, 1.1]], "band's_warnings": ["neb_end_point"], "other_bands'_tops_eV": ["1.48"], "moved_with_spin": false, "rise_in_the_cell's_pressure_from_start_to_top_GPa": 0.0, "estimated_change_at_a_relaxed_volume_eV": {"barrier": 0.0}}}, {"hop": 4, "cell": 3, "between_sites_of": "W", "no_binding": "The guest's places with and without the vacancy are 1.3 Å apart, so the difference between two sites might count as binding.", "doubts": ["Some of these results are doubtful; see the notes after them."], "barrier_eV": {"r²SCAN": 0.66, "RPBE": 0.63}, "end_over_start_eV": {"r²SCAN": 0.56, "PBEsol": 0.53, "RPBE": 0.54}, "substitution_energy_eV": {"r²SCAN": -1.0, "PBEsol": -0.85, "RPBE": -0.94}, "log10_of_the_hop's_rate_per_s": {"100 °C": {"r²SCAN": 4.0, "PBEsol": 5.0, "RPBE": 4.4, "spread": 1.0}, "400 °C": {"r²SCAN": 8.2, "PBEsol": 8.8, "RPBE": 8.4, "spread": 0.6}}, "host_settled_by_eV": {"r²SCAN": 0.08}, "in_r²SCAN": {"with_no_vacancy": {"distance_from_the_site_Å": 0.6, "neighbours": {"N": {"count": 2, "shortest_Å": 1.62, "mean_Å": 1.69}, "W": {"count": 4, "shortest_Å": 2.67, "mean_Å": 2.82}}, "charge_e": null, "moment_μB": 0.0}, "at_the_start": {"neighbours": {"N": {"count": 3, "shortest_Å": 1.62, "mean_Å": 1.64}, "W": {"count": 1, "shortest_Å": 2.99, "mean_Å": 2.99}}, "charge_e": null, "moment_μB": 0.0, "cell's_moment_μB": 0.6, "atoms_near": "N -0.19 1.35 0.86; N 1.15 -1.09 0.39; N -0.61 -0.19 -1.55; Si 1.26 2.19 1.02; Si 0.31 -1.28 -2.49; Si 2.51 -1.23 -0.61; Si -1.63 2.22 0.88; N -0.68 -1.75 2.24; W -2.59 0.30 -1.46; W 0.60 -2.79 1.18; N 1.99 -1.03 -2.20; N 2.49 1.30 1.83; N 1.80 2.84 -0.47; Si -1.71 -2.93 0.48; W -0.74 1.28 -3.26"}, "at_the_top": {"neighbours": {"N": {"count": 3, "shortest_Å": 1.58, "mean_Å": 1.73}, "W": {"count": 1, "shortest_Å": 2.71, "mean_Å": 2.71}}, "charge_e": null, "moment_μB": 0.0, "cell's_moment_μB": 0.5, "atoms_near": "N 1.28 -0.88 -0.28; N -0.15 1.57 0.29; N -0.63 -1.35 1.37; N -0.61 0.03 -2.32; W 0.67 -2.60 0.41; Si 1.30 2.42 0.28; Si -1.58 2.46 0.14; W -2.19 -0.37 2.12; Si 2.58 -0.97 -1.36; N 2.55 1.55 1.08; Si -1.67 -2.69 -0.24; W -2.48 0.48 -2.21; Si 0.36 -1.03 -3.24; N -2.76 1.69 1.22"}, "moving_most_across_the_top": "the guest", "at_the_end": {"neighbours": {"N": {"count": 3, "shortest_Å": 1.58, "mean_Å": 1.65}, "W": {"count": 2, "shortest_Å": 2.62, "mean_Å": 2.77}}, "charge_e": null, "moment_μB": 0.0, "cell's_moment_μB": 0.4}, "jump_Å": 1.25, "neighbours_left_behind": 2, "other_atoms_that_moved_over_1_Å": [], "band": [[0.0, 0.0], [0.1, 0.06], [0.4, 0.28], [0.6, 0.56], [0.8], [1.0, 0.63], [1.2, 0.57]], "other_bands'_tops_eV": ["0.67"], "moved_with_spin": false, "rise_in_the_cell's_pressure_from_start_to_top_GPa": -0.23, "estimated_change_at_a_relaxed_volume_eV": {"barrier": -0.01}}, "notes_on_the_results": {"doubts": ["At the end, the guest lies over 1 Å from its place in the hop of the host's own atom."]}}], "run_times": ["r²SCAN relaxations and elastic bands in our DFT code, for a hop into a vacancy, 4 runs (111 atoms): 37 to 59 s each on one H200.", "searches for lower electronic states, and single points in r²SCAN, PBEsol and RPBE, in our DFT code, 6 runs (111 to 112 atoms): 36 to 115 s each on one H200.", "a search for paths on the learned potential PET-MAD-S 1.6, 4 runs (111 atoms): 403 to 1,114 s each on 4 vCPUs (AMD EPYC, Intel Xeon).", "r²SCAN relaxations and elastic bands in our DFT code, for a hop into a vacancy, 4 runs (111 atoms): 33 to 51 s each on one H100.", "searches for lower electronic states, and single points in r²SCAN, PBEsol and RPBE, in our DFT code, 10 runs (111 to 112 atoms): 29 to 130 s each on one H100.", "r²SCAN relaxations in our DFT code, of a guest on the host's site, 4 runs (112 atoms): 140 to 364 s each on 8 vCPUs (AMD EPYC 9755).", "r²SCAN relaxation of an element's crystal in our DFT code, 2 runs (1 to 2 atoms): 7 to 9 s each on 8 vCPUs (AMD EPYC).", "PBEsol relaxation of an element's crystal in our DFT code, 2 runs (1 to 2 atoms): 6 to 7 s each on 8 vCPUs (AMD EPYC).", "RPBE relaxation of an element's crystal in our DFT code, 2 runs (1 to 2 atoms): 6 to 8 s each on 8 vCPUs (AMD EPYC)."]}